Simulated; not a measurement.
{"formula": "BaGaBi2", "space_group": "P4/mmm", "property": "Bader charges", "method": {"name": "r²SCAN+rVV10, with Bader's analysis of the density", "program": "our DFT code", "known_error": "In our tests on over 100 crystals, our DFT code's and VASP's mean charges of an element differed by 0.01 e in the median, and by about 0.3 e at most, in perchlorates, where our DFT code's match a calculation with all the electrons."}, "notes": ["A Bader charge is not an oxidation state: in a salt it's usually smaller, and in an alloy it also counts how the atoms share the space.", "Our own script averages the atoms' charges, and gives any maximum of the density on a bond between two like atoms of a non-metal or metalloid to those atoms.", "Electrons between the atoms, as in an electride, count as an atom's unless the density has a maximum there.", "The values leave out spin–orbit coupling."], "caution": "The crystal's structure or ground state is in some doubt; see the notes after the results.", "values": {"mean_charges_e": {"Ba": 1.15, "Ga": -0.1, "Bi": -0.53}, "mean_basin_volumes_Å3": {"Ba": 26.2, "Ga": 26.3, "Bi": 36.1}}, "structure": {"cell": {"a": 4.926, "c": 5.139}, "sites": [["Ba", "1a", 0, 0, 0], ["Ga", "1c", 0.5, 0.5, 0], ["Bi", "2e", 0, 0.5, 0.5]], "relaxed_in": "r²SCAN+rVV10", "starting_structure": "a calculated one from the Alexandria database"}, "ground_state": {"method": "r²SCAN+rVV10", "program": "our DFT code", "energy_above_hull_meV_per_atom": 182, "magnetic_order": "none"}, "notes_on_the_results": {"notes": ["The remaining notes are on the crystal's structure and ground state.", "Another structure of this formula, one from Alexandria in space group C2/c, lies 130 meV per atom below the crystal.", "Spin–orbit coupling takes the ground state's density of states at the Fermi level from 0.40 to 0.32 per eV per atom."]}, "run_times": {"this_property": ["Our DFT code, r²SCAN+rVV10 single point with Bader charges (4 atoms, 1,694 k-points): 20 s on 4 vCPUs (Intel Xeon)."]}}